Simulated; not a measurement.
{"formula": "Pd2AuZn4", "space_group": "I4/mmm", "property": "Mössbauer parameters", "of": {"nucleus": "197Au"}, "method": {"name": "r²SCAN", "program": "dft", "known_error": "Those of linear gold(I) were 11 to 38% too small, and those of square-planar gold(III) up to 1.9 mm/s off, most of all where the measured one is near zero."}, "notes": ["Spin–orbit coupling is left out, which can move the gradients at and beside Au. In our tests it moved some heavy elements' by next to nothing, and Bi's in Bi₂Se₃ by over half.", "The line was fitted to shifts from −1.47 to +2.45 mm/s, so one outside that range may be further off."], "values": {"sites": {"Au": {"isomer_shift_mm_per_s": null, "quadrupole_splitting_mm_per_s": 1.69, "Vzz_1e21_V_per_m2": 16.0, "asymmetry": 0, "Vzz_axis": "along c"}}}, "structure": {"cell": {"a": 6.117, "c": 5.914}, "sites": [["Pd", "4c", 0, 0.5, 0], ["Au", "2a", 0, 0, 0], ["Zn", "8f", 0.25, 0.25, 0.25]], "relaxed_in": "r²SCAN", "starting_structure": "a calculated one from the Alexandria database"}, "ground_state": {"method": "r²SCAN", "program": "dft", "energy_above_hull_meV_per_atom": 59, "magnetic_order": "none"}, "notes_on_the_results": {"notes": ["The parameters are for atoms at rest. Velocities are for the γ ray of 77.3 keV. The splitting has the sign of eQVzz, for the ground level's tabulated quadrupole moment Q of +547 mb (Stone, IAEA, INDC(NDS)-0833, 2021).", "At Au the isomer shift comes out as +3.04 mm/s.", "By Löwdin's projections in the DFT code, Au's d orbitals hold 9.78 electrons, and dxy + dx²−y² − (dxz + dyz)/2 − dz² is −0.01, with z along the axis of Vzz. These counts move charge from anions to cations, so they compare only between sites with like neighbours, and to about 0.03 electron. A positive imbalance makes Vzz more positive, but uneven p orbitals, which aren't counted, often outweigh it.", "The isomer shift is against a source in Pt, from the density at the nucleus by a straight line that is fitted to the measured shifts of 12 sites. It misses those by nearly a fifth of their range, so the shift isn't given as a value."]}, "run_times": {"this_property": ["r²SCAN single point with electric field gradients (7 atoms, 16×16×16 k-mesh): 39 s on 4 vCPUs (Intel Xeon).", "r²SCAN single point with electric field gradients on a coarser k-mesh as a check (7 atoms, 12×12×12 k-mesh): 34 s on 4 vCPUs (Intel Xeon).", "r²SCAN single point (7 atoms, 768 k-points): 16 s on 4 vCPUs (AMD EPYC).", "Together these used 5.9 vCPU-minutes."]}}